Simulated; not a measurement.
{"formula": "EuYbH2I2", "space_group": "P4mm", "property": "magnetocrystalline anisotropy and orbital moments", "method": {"name": "r²SCAN with spin–orbit coupling, by second variation with a local stand-in for r²SCAN's exchange–correlation kernel in the spins' response", "program": "dft", "known_error": "On insulators of Gd and Eu in our tests, the results that passed our checks missed the measured anisotropy by up to 0.4 meV for each such atom."}, "notes": ["These values belong to the calculated collinear order, which may well not be the real one, and another order would have others.", "The finest k-mesh has 1,176 points, with 87 empty bands and a smearing of 0.05 eV.", "An element's sites are numbered as they come in the structure.", "The remaining notes are on the crystal's structure and ground state.", "r²SCAN can make the volume of a compound of divalent Eu 5% too small. r²SCAN binds trivalent Yb too weakly, by about 0.6 eV for each Yb atom beyond its usual error, and divalent YbCl₂ by 0.4, in our tests against measurement.", "r²SCAN puts europium's and ytterbium's filled 4f states too high, so the real gap may be much wider than r²SCAN's.", "With spin–orbit coupling a gap in r²SCAN+rVV10 is usually too narrow, so it needn't be nearer the real one than the gap without.", "r²SCAN+rVV10 can choose the wrong magnetic order, or give one to a crystal that really has none."], "caution": "Some of these results are doubtful; see the notes after them.", "values": {"anisotropy_constant_MJ_per_m3": null}, "structure": {"cell": {"a": 4.051, "c": 8.679}, "sites": [["Eu", "1a", 0, 0, 0], ["Yb", "1b", 0.5, 0.5, 0.2841], ["H", "2c", 0.5, 0, 0.1496], ["I", "1a", 0, 0, 0.4588], ["I", "1b", 0.5, 0.5, 0.8149]], "relaxed_in": "r²SCAN+rVV10", "starting_structure": "a calculated one from the Open Quantum Materials Database"}, "ground_state": {"method": "r²SCAN+rVV10", "program": "dft", "energy_above_hull_meV_per_atom": 12, "magnetic_order": "ferromagnetic", "kind_of_order_is_decided_in_this_method": false}, "notes_on_the_results": {"notes": ["None of the figures below is given as a value, since it is an oxide, a chalcogenide or a halide of Eu with under 0.5 eV of gap in r²SCAN, which is often false, as semilocal functionals put Eu's filled f levels too high, and then spoils the anisotropy.", "Spin–orbit coupling is added to the collinear state by second variation. In r²SCAN the spin moments within atomic spheres are Eu 6.68 μB. The net spin moment gives μ₀M = 0.57 T. Without spin–orbit coupling, and on a rough k-mesh, the gap is about 0.5 eV.", "The easy axis comes out as c. Spins at right angles to it, along a, cost 0.46 meV per magnetic atom more, so K = 0.52 MJ/m³, to within about 0.05 from the k-points and their smearing.", "Orbital moments within atomic spheres, in second variation, with the spins along c and then along a, and positive where parallel to the atom's spin: Eu −0.051 and −0.039; Yb 0.064 and 0.053; I2 0.002 and 0.002 μB.", "Nor is the anisotropy settled, since in the self-consistent runs with spin–orbit coupling it has next to no gap.", "The remaining notes are on the crystal's structure and ground state.", "The magnetic order is undecided, since the lowest states are too close to rank with confidence.", "The gap depends on the order: in r²SCAN+rVV10 and on the same k-points, another state, with opposed spins and no net moment, has a gap that is 0.07 eV wider."]}, "run_times": {"this_property": ["r²SCAN single point with force-theorem magnetic anisotropy, 2 runs (6 atoms, 147 k-points, spin-polarised): 83 s and 5.0 min (1,176-point k-mesh for the non-self-consistent bands) on 4 vCPUs (Intel Xeon).", "pymatgen, Ewald sums of magnetic dipoles: 1 s on 4 vCPUs (AMD EPYC).", "r²SCAN+SOC single point (6 atoms, 1,176 k-points): 4.1 min on 16 vCPUs (Intel Xeon).", "Together these used 91 vCPU-minutes."]}}